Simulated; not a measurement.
{"series": "The ions of MI2(OH), in the gas", "what_changes": "the central atom, M", "about": "These values are gathered from the members' own records, and the series may have further members that aren't given here. A pair of members is compared in the methods that have both. The methods disagree on it if two put it in opposite orders, each by more than any stated margin, and it's otherwise too close to tell if one is within that margin. Signs are counted likewise. A percentage is null where the mean size is within the margin. Agreement between methods doesn't show that they're right.", "quantities": [{"quantity": "the vertical ionisation energy, in eV", "methods_and_checks": ["Single points in PySCF, in a triple-zeta basis with diffuse functions (quadruple zeta for CCSD(T)), on ωB97X-D3(BJ) structures, with a shared spin–orbit shift and, unless the value is vertical, zero-point energy. A member may never have been made. The check that follows covers only the members that are marked as within it. On 24 measured vertical ionisation energies of transition metals' compounds (d⁰ and d¹⁰ halides and oxides, metallocenes and two carbonyls), ωB97M-V is off by a mean of 0.22 eV (2.3%), which passes the limit of 5% that was set beforehand, as do its trends."], "members": [{"member": "ScI2(OH)", "ωB97M-V": 9.45, "PBE0-D3(BJ)": 9.11, "r²SCAN-D4": 8.97, "B2GP-PLYP-D3(BJ)": 9.3, "CCSD(T)": 9.46}, {"member": "YI2(OH)", "ωB97M-V": 9.45, "PBE0-D3(BJ)": 9.04, "r²SCAN-D4": 8.88, "B2GP-PLYP-D3(BJ)": 9.25, "CCSD(T)": 9.45}, {"member": "LaI2(OH)", "ωB97M-V": 9.26, "PBE0-D3(BJ)": 8.86, "r²SCAN-D4": 8.7, "B2GP-PLYP-D3(BJ)": 9.17, "CCSD(T)": 9.22}], "agreement": {"margin": 0.05, "all methods": {"on_each_member's_sign": {"agree": 3, "disagree": 0}, "on_each_pair's_order": {"agree": 2, "disagree": 0, "too_close_to_tell": 1}}, "PBE0-D3(BJ) against ωB97M-V": {"on_each_member's_sign": {"agree": 3, "disagree": 0}, "on_each_pair's_order": {"agree": 2, "disagree": 0, "too_close_to_tell": 1}, "mean_difference": -0.383, "mean_absolute_difference_as_percent_of_the_mean_size": 4.1, "mean_absolute_difference_in_changes_between_members_as_percent_of_their_mean_size": 36.8}, "r²SCAN-D4 against ωB97M-V": {"on_each_member's_sign": {"agree": 3, "disagree": 0}, "on_each_pair's_order": {"agree": 2, "disagree": 0, "too_close_to_tell": 1}, "mean_difference": -0.537, "mean_absolute_difference_as_percent_of_the_mean_size": 5.7, "mean_absolute_difference_in_changes_between_members_as_percent_of_their_mean_size": 47.4}, "B2GP-PLYP-D3(BJ) against ωB97M-V": {"on_each_member's_sign": {"agree": 3, "disagree": 0}, "on_each_pair's_order": {"agree": 2, "disagree": 0, "too_close_to_tell": 1}, "mean_difference": -0.147, "mean_absolute_difference_as_percent_of_the_mean_size": 1.6, "mean_absolute_difference_in_changes_between_members_as_percent_of_their_mean_size": 57.9}, "CCSD(T) against ωB97M-V": {"on_each_member's_sign": {"agree": 3, "disagree": 0}, "on_each_pair's_order": {"agree": 2, "disagree": 0, "too_close_to_tell": 1}, "mean_difference": -0.01, "mean_absolute_difference_as_percent_of_the_mean_size": 0.2, "mean_absolute_difference_in_changes_between_members_as_percent_of_their_mean_size": 26.3}}}, {"quantity": "the adiabatic ionisation energy, in eV", "methods_and_checks": ["Single points in PySCF, in a triple-zeta basis with diffuse functions (quadruple zeta for CCSD(T)), on ωB97X-D3(BJ) structures, with a shared spin–orbit shift and, unless the value is vertical, zero-point energy. A member may never have been made. Each ion has the lowest form that any start reached. Other isomers weren't searched for, and may lie lower. The check that follows covers only the members that are marked as within it. On 23 measured adiabatic ionisation energies of transition metals' compounds (small oxides, carbonyls, Cp compounds and three monofluorides), ωB97M-V is off by a mean of 0.22 eV (2.9%), which passes the limit of 5% that was set beforehand, as do its trends."], "members": [{"member": "ScI2(OH)", "note": "ScI2(OH)⁺ has 1 new I–I contact at a bonding distance (3.20 Å). So this value isn't comparable with an intact ion's.", "ωB97M-V": 8.92, "PBE0-D3(BJ)": 8.76, "r²SCAN-D4": 8.75, "B2GP-PLYP-D3(BJ)": 8.88, "CCSD(T)": 9.03}, {"member": "YI2(OH)", "note": "YI2(OH)⁺ has 1 new I–I contact at a bonding distance (3.20 Å). So this value isn't comparable with an intact ion's.", "ωB97M-V": 8.72, "PBE0-D3(BJ)": 8.56, "r²SCAN-D4": 8.55, "B2GP-PLYP-D3(BJ)": 8.68, "CCSD(T)": 8.82}, {"member": "LaI2(OH)", "note": "LaI2(OH)⁺ has 1 new I–I contact at a bonding distance (3.16 Å). So this value isn't comparable with an intact ion's.", "ωB97M-V": 8.3, "PBE0-D3(BJ)": 8.15, "r²SCAN-D4": 8.14, "B2GP-PLYP-D3(BJ)": 8.24, "CCSD(T)": 8.36}], "agreement": {"margin": 0.05, "all methods": {"on_each_member's_sign": {"agree": 3, "disagree": 0}, "on_each_pair's_order": {"agree": 3, "disagree": 0}}, "PBE0-D3(BJ) against ωB97M-V": {"on_each_member's_sign": {"agree": 3, "disagree": 0}, "on_each_pair's_order": {"agree": 3, "disagree": 0}, "mean_difference": -0.157, "mean_absolute_difference_as_percent_of_the_mean_size": 1.8, "mean_absolute_difference_in_changes_between_members_as_percent_of_their_mean_size": 1.6}, "r²SCAN-D4 against ωB97M-V": {"on_each_member's_sign": {"agree": 3, "disagree": 0}, "on_each_pair's_order": {"agree": 3, "disagree": 0}, "mean_difference": -0.167, "mean_absolute_difference_as_percent_of_the_mean_size": 1.9, "mean_absolute_difference_in_changes_between_members_as_percent_of_their_mean_size": 1.6}, "B2GP-PLYP-D3(BJ) against ωB97M-V": {"on_each_member's_sign": {"agree": 3, "disagree": 0}, "on_each_pair's_order": {"agree": 3, "disagree": 0}, "mean_difference": -0.0467, "mean_absolute_difference_as_percent_of_the_mean_size": 0.5, "mean_absolute_difference_in_changes_between_members_as_percent_of_their_mean_size": 3.2}, "CCSD(T) against ωB97M-V": {"on_each_member's_sign": {"agree": 3, "disagree": 0}, "on_each_pair's_order": {"agree": 3, "disagree": 0}, "mean_difference": 0.09, "mean_absolute_difference_as_percent_of_the_mean_size": 1.0, "mean_absolute_difference_in_changes_between_members_as_percent_of_their_mean_size": 8.1}}}, {"quantity": "the adiabatic electron affinity, in eV", "methods_and_checks": ["Single points in PySCF, in a triple-zeta basis with diffuse functions (quadruple zeta for CCSD(T)), on ωB97X-D3(BJ) structures, with a shared spin–orbit shift and, unless the value is vertical, zero-point energy. A member may never have been made. Each ion has the lowest form that any start reached. Other isomers weren't searched for, and may lie lower. The check that follows covers only the members that are marked as within it. On 36 measured adiabatic electron affinities of transition metals' compounds (mostly oxides and carbonyls, with only two halides), ωB97M-V is off by a mean of 0.20 eV (9.8%), which passes the limit of 12% that was set beforehand, as do its trends."], "members": [{"member": "ScI2(OH)", "ωB97M-V": 1.66, "PBE0-D3(BJ)": 1.58, "r²SCAN-D4": 1.57, "B2GP-PLYP-D3(BJ)": 1.46, "CCSD(T)": 1.48}, {"member": "YI2(OH)", "ωB97M-V": 1.23, "PBE0-D3(BJ)": 1.31, "r²SCAN-D4": 1.36, "B2GP-PLYP-D3(BJ)": 1.27, "CCSD(T)": 1.34}, {"member": "LaI2(OH)", "ωB97M-V": 1.2, "PBE0-D3(BJ)": 1.29, "r²SCAN-D4": 1.34, "B2GP-PLYP-D3(BJ)": 1.28, "CCSD(T)": 1.34}], "agreement": {"margin": 0.05, "all methods": {"on_each_member's_sign": {"agree": 3, "disagree": 0}, "on_each_pair's_order": {"agree": 2, "disagree": 0, "too_close_to_tell": 1}}, "PBE0-D3(BJ) against ωB97M-V": {"on_each_member's_sign": {"agree": 3, "disagree": 0}, "on_each_pair's_order": {"agree": 2, "disagree": 0, "too_close_to_tell": 1}, "mean_difference": 0.03, "mean_absolute_difference_as_percent_of_the_mean_size": 6.1, "mean_absolute_difference_in_changes_between_members_as_percent_of_their_mean_size": 37.0}, "r²SCAN-D4 against ωB97M-V": {"on_each_member's_sign": {"agree": 3, "disagree": 0}, "on_each_pair's_order": {"agree": 2, "disagree": 0, "too_close_to_tell": 1}, "mean_difference": 0.06, "mean_absolute_difference_as_percent_of_the_mean_size": 8.8, "mean_absolute_difference_in_changes_between_members_as_percent_of_their_mean_size": 50.0}, "B2GP-PLYP-D3(BJ) against ωB97M-V": {"on_each_member's_sign": {"agree": 3, "disagree": 0}, "on_each_pair's_order": {"agree": 2, "disagree": 0, "too_close_to_tell": 1}, "mean_difference": -0.0267, "mean_absolute_difference_as_percent_of_the_mean_size": 7.8, "mean_absolute_difference_in_changes_between_members_as_percent_of_their_mean_size": 60.9}, "CCSD(T) against ωB97M-V": {"on_each_member's_sign": {"agree": 3, "disagree": 0}, "on_each_pair's_order": {"agree": 2, "disagree": 0, "too_close_to_tell": 1}, "mean_difference": 0.0233, "mean_absolute_difference_as_percent_of_the_mean_size": 10.5, "mean_absolute_difference_in_changes_between_members_as_percent_of_their_mean_size": 69.6}}}, {"quantity": "the peak of the total cross section for ionisation by electrons, in Å²", "methods_and_checks": ["The binary-encounter-Bethe (BEB) model, on PySCF's Hartree–Fock orbitals with its threshold moved to DFT's ionisation energy, or on G₀W₀'s levels from ωB97X-D3(BJ). Both have core potentials beyond Ne. On 1 measured peak cross section of a transition metal's compound, BEB on Hartree–Fock's levels is off by 0.30 Å² (2.0%), but that is too few to judge."], "members": [{"member": "ScI2(OH)", "BEB on Hartree–Fock's levels": 15.5, "BEB on G₀W₀'s levels": 16.9}, {"member": "YI2(OH)", "BEB on Hartree–Fock's levels": 16.3, "BEB on G₀W₀'s levels": 17.9}, {"member": "LaI2(OH)", "BEB on Hartree–Fock's levels": 17.5, "BEB on G₀W₀'s levels": 19.3}], "agreement": {"BEB on G₀W₀'s levels against BEB on Hartree–Fock's levels": {"on_each_member's_sign": {"agree": 3, "disagree": 0}, "on_each_pair's_order": {"agree": 3, "disagree": 0}, "mean_difference": 1.6, "mean_absolute_difference_as_percent_of_the_mean_size": 9.7, "mean_absolute_difference_in_changes_between_members_as_percent_of_their_mean_size": 20.0}}}, {"quantity": "the mean static electronic polarisability, in Å³", "methods_and_checks": ["ωB97M-V without its VV10 term, in PySCF, with all electrons in x2c-TZVPPall and diffuse functions. The polarisability is the electronic part alone, from the dipole in small static fields. The check that follows covers only the members that are marked as within it. On 16 measured polarisabilities (of hydrides, halides, three metallocenes and OsO4), ωB97M-V is off by a mean of 0.31 Å³ (3.6%), which passes the limit of 6% that was set beforehand, as do its trends."], "members": [{"member": "ScI2(OH)", "ωB97M-V": 16.4}, {"member": "YI2(OH)", "ωB97M-V": 17.0}, {"member": "LaI2(OH)", "ωB97M-V": 18.3}]}]}